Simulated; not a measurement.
{"series": "The Σ3 (11 11 -7)/(-1 -1 17)[1-10] asymmetric tilt boundary in fcc crystals", "what_changes": "the crystal", "about": "These values are gathered from the members' own records, and the series may have further members that aren't given here. A pair of members is compared in the methods that have both. The methods disagree on it if two put it in opposite orders, each by more than any stated margin, and it's otherwise too close to tell if one is within that margin. Signs are counted likewise. A percentage is null where the mean size is within the margin. Agreement between methods doesn't show that they're right.", "quantities": [{"quantity": "the boundary's energy, in J/m²", "methods_and_checks": ["DFT at 0 K in the DFT code, on the lowest form that a search with potentials found, but for any that was set aside. r²SCAN relaxed it, and PBEsol and RPBE are single points, scaled to their own bulk volumes. The parted faces keep the boundary's repeat, with no larger reconstruction, and may keep part of the boundary. This sort missed its lab check, of clean boundaries in metals. The median of three of our higher-energy boundaries stood for a polycrystal. The energies were measured hot, and ours are at 0 K. Works of separation are unchecked."], "members": [{"member": "Al", "r²SCAN": 0.489, "PBEsol": 0.398, "RPBE": 0.356}, {"member": "Cu", "r²SCAN": 0.658, "PBEsol": 0.68, "RPBE": 0.534}], "agreement": {"margin": 0.02, "all methods": {"on_each_member's_sign": {"agree": 2, "disagree": 0}, "on_each_pair's_order": {"agree": 1, "disagree": 0}}, "PBEsol against r²SCAN": {"on_each_member's_sign": {"agree": 2, "disagree": 0}, "on_each_pair's_order": {"agree": 1, "disagree": 0}, "mean_difference": -0.0345, "mean_absolute_difference_as_percent_of_the_mean_size": 9.9, "mean_absolute_difference_in_changes_between_members_as_percent_of_their_mean_size": 66.9}, "RPBE against r²SCAN": {"on_each_member's_sign": {"agree": 2, "disagree": 0}, "on_each_pair's_order": {"agree": 1, "disagree": 0}, "mean_difference": -0.129, "mean_absolute_difference_as_percent_of_the_mean_size": 22.4, "mean_absolute_difference_in_changes_between_members_as_percent_of_their_mean_size": 5.3}}}, {"quantity": "the work of separation, in J/m²", "methods_and_checks": ["DFT at 0 K in the DFT code, on the lowest form that a search with potentials found, but for any that was set aside. r²SCAN relaxed it, and PBEsol and RPBE are single points, scaled to their own bulk volumes. The parted faces keep the boundary's repeat, with no larger reconstruction, and may keep part of the boundary. This sort missed its lab check, of clean boundaries in metals. The median of three of our higher-energy boundaries stood for a polycrystal. The energies were measured hot, and ours are at 0 K. Works of separation are unchecked."], "members": [{"member": "Al", "r²SCAN": 1.64, "PBEsol": 1.79, "RPBE": 1.36}, {"member": "Cu", "r²SCAN": 2.89, "PBEsol": 3.04, "RPBE": 2.02}], "agreement": {"margin": 0.04, "all methods": {"on_each_member's_sign": {"agree": 2, "disagree": 0}, "on_each_pair's_order": {"agree": 1, "disagree": 0}}, "PBEsol against r²SCAN": {"on_each_member's_sign": {"agree": 2, "disagree": 0}, "on_each_pair's_order": {"agree": 1, "disagree": 0}, "mean_difference": 0.15, "mean_absolute_difference_as_percent_of_the_mean_size": 6.6, "mean_absolute_difference_in_changes_between_members_as_percent_of_their_mean_size": 0.0}, "RPBE against r²SCAN": {"on_each_member's_sign": {"agree": 2, "disagree": 0}, "on_each_pair's_order": {"agree": 1, "disagree": 0}, "mean_difference": -0.575, "mean_absolute_difference_as_percent_of_the_mean_size": 25.4, "mean_absolute_difference_in_changes_between_members_as_percent_of_their_mean_size": 47.2}}}, {"quantity": "the excess volume, in Å³/Å²", "methods_and_checks": ["DFT at 0 K in the DFT code, on the lowest form that a search with potentials found, but for any that was set aside. r²SCAN relaxed it, and PBEsol and RPBE are single points, scaled to their own bulk volumes. The parted faces keep the boundary's repeat, with no larger reconstruction, and may keep part of the boundary. This sort missed its lab check, of clean boundaries in metals. The median of three of our higher-energy boundaries stood for a polycrystal. The energies were measured hot, and ours are at 0 K. Works of separation are unchecked."], "members": [{"member": "Al", "r²SCAN": 0.3}, {"member": "Cu", "r²SCAN": 0.15}]}]}